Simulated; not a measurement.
{"formula": "Tl3Cr2Cl7", "space_group": "I4/mmm", "property": "magnetic ground state among collinear orders", "method": {"name": "r²SCAN+U+rVV10 (U = 1 eV on Cr)", "program": "dft", "known_error": "On oxides and halides with a U in our tests, it told rightly whether a magnet has a net moment or is an antiferromagnet in 158 of 184, missed measured ordered moments by 0.3 μB on average, and gave an order to 10 of 11 that really have none. Its competing phases and elements may have used any of our builds. Put on one zero, their energies agreed within 0.13 meV per atom in nine of ten, but about one magnetic run in fifty ended in another state."}, "notes": ["The moments are spins alone, and a site's is that within a sphere whose radius is about 0.4 of its atom's shortest bond.", "The values with spin–orbit coupling rest on a further run, with no atom moved and the spins started along c. All the others leave it out.", "The polarisation is averaged over about 0.1 eV."], "caution": "Some of these results are doubtful; see the notes after them.", "structure": {"cell": {"a": 4.913, "c": 25.44}, "sites": [["Tl", "2a", 0, 0, 0], ["Tl", "4e", 0, 0, 0.1825], ["Cr", "4e", 0, 0, 0.4026], ["Cl", "2b", 0, 0, 0.5], ["Cl", "4e", 0, 0, 0.3058], ["Cl", "8g", 0, 0.5, 0.095]], "relaxed_in": "r²SCAN+U+rVV10 (U = 1 eV on Cr)", "starting_structure": "a calculated one from the Alexandria database"}, "values": {"magnetic_order": "ferromagnetic", "kind_of_order_is_decided_in_this_method": false, "net_moment_μB_per_formula_unit": 8.0, "magnetisation_T": 0.3, "site_moments_μB": {"Cr": 3.53}, "spin_polarisation_at_fermi_level_percent": 100, "whole_band_gap_of_the_insulating_spin_eV": 4.46, "with_spin_orbit": {"sizes_of_spin_moments_μB": {"Cr": 3.53}, "net_spin_moment_μB_per_formula_unit": 8.0}, "without_it_on_the_same_k_points": {"sizes_of_spin_moments_μB": {"Cr": 3.53}, "net_spin_moment_μB_per_formula_unit": 8.0}, "list_of_orders": [{"order": "parallel spins", "energy_meV_per_magnetic_atom": 0}, {"order": "spins opposed in none of the Cr–Cr pairs at 4.90 Å, none at 4.97 Å and all at 8.53 Å", "energy_meV_per_magnetic_atom": 0.0}, {"order": "spins opposed in none of the Cr–Cr pairs at 4.90 Å, all at 4.97 Å and none at 8.53 Å", "energy_meV_per_magnetic_atom": 29}, {"order": "spins opposed in none of the Cr–Cr pairs at 4.90 Å, all at 4.97 Å and all at 8.53 Å", "energy_meV_per_magnetic_atom": 29}, {"order": "spins opposed in all of the Cr–Cr pairs at 4.90 Å, all at 4.97 Å and half at 8.53 Å", "energy_meV_per_magnetic_atom": 201}]}, "ground_state": {"method": "r²SCAN+U+rVV10", "program": "dft", "energy_above_hull_meV_per_atom": 22}, "notes_on_the_results": {"notes": ["By their coarse meshes of k-points, the list's energies can be several meV off.", "The magnetic order is undecided, since the lowest states are too close to rank with confidence. One of them has opposed spins and no net moment, and the values are for another. The pairs that Cl bridges at over 140° are Cr–Cl–Cr at 4.91 Å (177°) and 4.96 Å (180°).", "This is the lowest state found from nine collinear starts. The list's distances and energies, per Cr, are from rougher runs with fewer k-points, on the structure relaxed from parallel spins. With the two compared states relaxed and with the full k-points, the best other state lies within 0.1 meV per Cr of it. The list leaves out further states, from +61 up.", "The Cr ions lie on a symmetry axis and, by a rough count from the net moment, may have their d level partly filled, and no run started from a Jahn–Teller distortion that alternates from ion to ion. So r²SCAN+U+rVV10 could have missed a gap that needs such a distortion, or an order of the orbitals or charges.", "The electrons with a U may settle in several states, and this is the lowest that a search found in this cell.", "It is a half-metal, with its gap in the minority spin.", "The crystal comes out as a metal with its U, which suits insulators: a U favours moments, and an order of charges or orbitals that would open a gap can be missed."]}}